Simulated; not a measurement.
{"formula": "Ca4VF10", "space_group": "C2/m", "property": "Bader charges", "method": {"name": "r²SCAN+U (U = 1 eV on V), with Bader's analysis of the density", "program": "our DFT code", "known_error": "In our tests on over 100 crystals, our DFT code's and VASP's mean charges of an element differed by 0.01 e in the median, and by about 0.3 e at most, in perchlorates, where our DFT code's match a calculation with all the electrons."}, "notes": ["A Bader charge is not an oxidation state: in a salt it's usually smaller, and in an alloy it also counts how the atoms share the space.", "Our own script averages the atoms' charges, and gives any maximum of the density on a bond between two like atoms of a non-metal or metalloid to those atoms.", "The remaining notes are on the crystal's structure and ground state.", "In our tests on five chlorides and bromides, the gap in r²SCAN with a U was up to 1.5 eV too narrow. We have tested no fluoride, whose gap may be several eV too narrow.", "r²SCAN+U can choose the wrong magnetic order, or give one to a crystal that really has none."], "structure": {"cell": {"a": 6.841, "b": 3.722, "c": 15.459, "beta": 96.68}, "sites": [["Ca", "4i", 0.1969, 0, 0.6026], ["Ca", "4i", 0.409, 0, 0.1918], ["V", "2a", 0, 0, 0], ["F", "4i", 0.0643, 0, 0.1391], ["F", "4i", 0.1487, 0, 0.4491], ["F", "4i", 0.2453, 0, 0.7565], ["F", "4i", 0.3619, 0, 0.0425], ["F", "4i", 0.4575, 0, 0.3458]], "relaxed_in": "r²SCAN+U (U = 1 eV on V)", "starting_structure": "a calculated one from the Alexandria database"}, "values": {"mean_charges_e": {"Ca": 1.69, "V": 1.66, "F": -0.84}, "mean_basin_volumes_Å3": {"Ca": 11.3, "V": 10.8, "F": 14.0}}, "ground_state": {"method": "r²SCAN+U", "program": "our DFT code", "energy_above_hull_meV_per_atom": 50, "magnetic_order": "antiferromagnetic"}, "notes_on_the_results": {"notes": ["The remaining notes are on the crystal's structure and ground state.", "The crystal's relaxation began in space group R-3m with 15 atoms in the primitive cell, and didn't keep that symmetry."]}, "run_times": {"this_property": ["Our DFT code, r²SCAN+U single point with Bader charges (30 atoms, 100 k-points, spin-polarised): 37 s on 16 vCPUs (AMD EPYC)."]}}